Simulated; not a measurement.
{"formula": "C6H9N15O4", "space_group": "P-1", "property": "orbital make-up of the electronic states", "method": {"name": "r²SCAN+rVV10, with Löwdin's projections of the states", "program": "our DFT code", "known_error": "In our tests on 61 crystals, our DFT code and VASP agreed within 0.05 eV on a centre and 1 point on a share nine times in ten, but another choice of orbitals often changes a share by 10 to 60% of itself, and typically moves a centre by 0.1 eV, or by 0.3 for an early metal's d and 0.7 for a metal's p."}, "notes": ["Our DFT code projects the states on free atoms' orbitals, made orthogonal by Löwdin's method, and our own script averages over energy, so counts and shares are approximate.", "A shell's centre is the mean energy of the middle 80% of its filled states, over all its element's atoms, and its marks are the means around their 10% and 90% points. Its count includes its share of the bonds, so a formally empty shell has one too.", "Energies are from the valence-band top, and states are counted down to −12 eV. A shell may have gaps between its marks, so its centre is a mean and needn't be a level. Weight in a distant band can pull a mark far out, and the centre too.", "The shares of the highest filled and the lowest empty state are means over any states that are degenerate with them. Those within 0.3 eV can differ, since a flatter band nearby can outweigh that state.", "The rest of the states lies in shells that aren't named, such as most elements' outer s, or in no orbital, as between the atoms."], "caution": "Some of these results are doubtful; see the notes after them.", "structure": {"cell": {"a": 6.176, "b": 9.284, "c": 11.095, "alpha": 87.82, "beta": 81.42, "gamma": 82.85}, "sites": [["C", "2i", 0.0095, 0.2165, 0.0448], ["C", "2i", 0.1481, 0.262, 0.5931], ["C", "2i", 0.1718, 0.7716, 0.2589], ["C", "2i", 0.1764, 0.4089, 0.5711], ["C", "2i", 0.2595, 0.2008, 0.4839], ["C", "2i", 0.3262, 0.6653, 0.9096], ["H", "2i", 0.0923, 0.3722, 0.9081], ["H", "2i", 0.0987, 0.086, 0.707], ["H", "2i", 0.1864, 0.0281, 0.0965], ["H", "2i", 0.2242, 0.8279, 0.704], ["H", "2i", 0.3081, 0.5884, 0.3655], ["H", "2i", 0.3193, 0.14, 0.9813], ["H", "2i", 0.3714, 0.916, 0.7815], ["H", "2i", 0.3684, 0.4419, 0.1092], ["H", "2i", 0.4224, 0.3234, 0.2311], ["O", "2i", 0.0163, 0.505, 0.7528], ["O", "2i", 0.169, 0.6467, 0.6127], ["O", "2i", 0.2286, 0.9643, 0.5312], ["O", "2i", 0.3595, 0.0211, 0.3451], ["N", "2i", 0.0185, 0.6664, 0.0261], ["N", "2i", 0.0423, 0.1923, 0.6919], ["N", "2i", 0.1168, 0.5271, 0.65], ["N", "2i", 0.1842, 0.1191, 0.0413], ["N", "2i", 0.1844, 0.7848, 0.8791], ["N", "2i", 0.2197, 0.8831, 0.7824], ["N", "2i", 0.2277, 0.5902, -0.0006], ["N", "2i", 0.2697, 0.8437, 0.165], ["N", "2i", 0.2846, 0.0544, 0.451], ["N", "2i", 0.2886, 0.4292, 0.458], ["N", "2i", 0.3213, 0.6699, 0.2973], ["N", "2i", 0.3382, 0.3028, 0.405], ["N", "2i", 0.4636, 0.3562, 0.1424], ["N", "2i", 0.481, 0.7844, 0.1489], ["N", "2i", 0.4842, 0.3204, 0.7742]], "relaxed_in": "r²SCAN+rVV10", "starting_structure": "a measured one from the Crystallography Open Database"}, "values": {"filled_shells": {"C 2p": {"electrons_per_atom": 1.9, "centre_eV": -6.26, "lower_mark_eV": -10.2, "upper_mark_eV": -1.9}, "H 1s": {"electrons_per_atom": 0.4, "centre_eV": -8.5, "lower_mark_eV": -10.9, "upper_mark_eV": -5.6}, "O 2p": {"electrons_per_atom": 4.4, "centre_eV": -4.49, "lower_mark_eV": -9.4, "upper_mark_eV": -2.3}, "N 2p": {"electrons_per_atom": 3.1, "centre_eV": -5.8, "lower_mark_eV": -10.0, "upper_mark_eV": -1.7}}, "shares_within_0.3_eV_of_the_valence_band_top_percent": {"N 2p": 88, "C 2p": 9, "the rest": 2}, "shares_within_0.3_eV_of_the_conduction_band_bottom_percent": {"O 2p": 43, "N 2p": 43, "C 2p": 11, "the rest": 3}, "shares_of_the_highest_filled_state_percent": {"N 2p": 90, "C 2p": 8, "the rest": 2}, "shares_of_the_lowest_empty_state_percent": {"O 2p": 45, "N 2p": 36, "C 2p": 15, "H 1s": 1, "the rest": 3}}, "ground_state": {"method": "r²SCAN+rVV10", "program": "our DFT code", "energy_above_hull_meV_per_atom": 409, "magnetic_order": "none"}, "notes_on_the_results": {"notes": ["What a shell has below the lowest energy that is counted, as in the 2s bands of N, O and F, is left out, so its count can be short. That limit may run through a band here, so the marks and centres of C 2p and H 1s may depend on it.", "The remaining notes are on the crystal's structure and ground state.", "In our tests on crystals of molecules, so narrow a gap in r²SCAN+rVV10 was typically 25 to 40% narrower than HSE06's, which may itself be too narrow."]}, "run_times": {"this_property": ["Our DFT code, r²SCAN+rVV10 single point with density of states (68 atoms, 36 k-points, 270-point k-mesh for the density of states): 4.7 min on 16 vCPUs (Intel Xeon)."]}}